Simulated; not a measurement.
{"formula": "La2InGaTe5", "space_group": "Cmc2_1", "property": "plasma frequency and Fermi velocity", "method": {"name": "r²SCAN+rVV10", "program": "The DFT code and BoltzTraP2 26.3.1", "known_error": "In our tests on 28 metals, its plasma frequencies missed the measured ones by 13% in the median and were mostly too high, most of all in the magnets Fe and FeSn, at 1.7 and 2.6 times the measured."}, "notes": ["BoltzTraP2 interpolated the bands from 195 irreducible k-points. The sums over the Fermi surface are at 300 K, without spin–orbit coupling. The plasma frequency is Drude's, unscreened. All electrons are taken to have one mean free path λ, which isn't calculated. Correlations that make electrons heavier are left out."], "caution": "Some of these results are doubtful; see the notes after them.", "values": {"plasma_frequency_eV": 0.74, "rms_fermi_velocity_1e5_m_per_s": 2.3, "resistivity_times_mean_free_path_1e-16_ohm_m2": 219, "lowest_plasma_frequency_eV": 0.61, "highest_plasma_frequency_eV": 0.82, "resistivity_times_mean_free_path_along_best_axis_1e-16_ohm_m2": 199, "resistivity_times_mean_free_path_along_worst_axis_1e-16_ohm_m2": 264}, "structure": {"cell": {"a": 4.437, "b": 19.673, "c": 13.108}, "sites": [["La", "4a", 0, 0.1124, 0], ["La", "4a", 0, 0.1292, 0.3715], ["In", "4a", 0, 0.2078, 0.6662], ["Ga", "4a", 0, 0.4348, 0.2299], ["Te", "4a", 0, 0.0444, 0.6184], ["Te", "4a", 0, 0.2863, 0.9984], ["Te", "4a", 0, 0.3201, 0.3382], ["Te", "4a", 0, 0.3648, 0.6809], ["Te", "4a", 0, 0.4958, 0.9033]], "relaxed_in": "r²SCAN+rVV10", "starting_structure": "a calculated one from the Alexandria database"}, "ground_state": {"method": "r²SCAN+rVV10", "program": "dft", "energy_above_hull_meV_per_atom": 90, "magnetic_order": "none"}, "notes_on_the_results": {"notes": ["The plasma frequency is 0.82 eV along a, 0.76 along c and 0.61 along b, with a root mean square of 0.74. On their own k-mesh, these sums have 0.12 states per eV and atom at the Fermi level.", "The resistivity times λ is 199 × 10⁻¹⁶ Ω m² along c, 205 along a and 264 along b, with a harmonic mean of 219.", "In this method it has few carriers, whose number rests on a slight overlap of the bands, so these figures are only rough."]}, "run_times": {"this_property": ["r²SCAN+rVV10 single point with band energies, 5 runs (18 atoms, 80 k-points): from 18 s (bands at 34 k-points) to 3.3 min (bands at 320 k-points) on 16 vCPUs (AMD EPYC), summing to 9.2 min.", "BoltzTraP2, band interpolation and Boltzmann transport, 3 runs (18 atoms, 5 bands): from 2 s (34 irreducible k-points) to 2 s (195 irreducible k-points) on 4 vCPUs (AMD EPYC), summing to 6 s.", "Together these used 2.5 vCPU-hours."]}}